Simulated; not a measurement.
{"formula": "C14H28CoNa2O20", "space_group": "P-1", "property": "refractive index and optical absorption", "method": {"name": "r²SCAN+U+rVV10 by independent particles, moved to HSE06's gap, without excitons, local fields, phonons or spin–orbit coupling", "program": "dft", "known_error": "We have no test on magnets, and in our tests on 54 other crystals with direct gaps over 1.2 eV, it missed the refractive index measured below the gap by 3% on average."}, "notes": ["In a magnet one shift for all transitions is crude, and those within an ion's own shell, which colour many such crystals, are missing. Local fields would lower the index and the absorption most for light polarised perpendicular to its layers. In our tests on four layered semiconductors, that index less the one within the layers was 0.2 to 0.6 too high, so a large birefringence may be half the real one, and a small one many times too small or of the wrong sign.", "The onsets share the error of HSE06's gap. In our tests on 44 magnetic insulators of 3d metals, HSE06 missed the measured gap, mostly an edge of absorption, by 0.7 eV on average, and was usually too wide.", "Coordinates of k are in the reciprocal axes of the conventional cell.", "The remaining notes are on the crystal's structure and ground state.", "In our tests on oxides, the gap in r²SCAN with a U missed measured ones by 0.5 eV on average, and was about as often too wide as too narrow.", "r²SCAN+U+rVV10 can choose the wrong magnetic order, or give one to a crystal that really has none."], "caution": "Some of these results are doubtful; see the notes after them.", "structure": {"cell": {"a": 6.968, "b": 8.064, "c": 10.861, "alpha": 71.93, "beta": 75.85, "gamma": 78.42}, "sites": [["Na", "2i", 0.4343, 0.9205, 0.801], ["Co", "1a", 0, 0, 0], ["H", "2i", 0.0382, 0.8347, 0.8188], ["H", "2i", 0.0956, 0.7026, 0.9549], ["H", "2i", 0.1538, 0.1572, 0.3281], ["H", "2i", 0.1773, 0.9826, 0.293], ["H", "2i", 0.173, 0.157, 0.6782], ["H", "2i", 0.1708, 0.0175, 0.6129], ["H", "2i", 0.2397, 0.5991, 0.7218], ["H", "2i", 0.2736, 0.3861, 0.0628], ["H", "2i", 0.3129, 0.1346, 1.004], ["H", "2i", 0.3347, 0.9363, 0.08], ["H", "2i", 0.341, 0.2045, 0.4417], ["H", "2i", 0.3929, 0.7361, 0.4889], ["H", "2i", 0.3727, 0.3573, 0.3063], ["H", "2i", 0.4569, 0.3593, 0.949], ["C", "2i", 0.016, 0.625, 0.1892], ["C", "2i", 0.0338, 0.4819, 0.6702], ["C", "2i", 0.0455, 0.5381, 0.4329], ["C", "2i", 0.1829, 0.5849, 0.6417], ["C", "2i", 0.2105, 0.6317, 0.4082], ["C", "2i", 0.27, 0.661, 0.5107], ["C", "2i", 0.3408, 0.6862, 0.2746], ["O", "2i", 0.0057, 0.2091, 0.8263], ["O", "2i", 0.0601, 0.5516, 0.0984], ["O", "2i", 0.0758, 0.0803, 0.3116], ["O", "2i", 0.1178, 0.8168, 0.8872], ["O", "2i", 0.2611, 0.0916, 0.6188], ["O", "2i", 0.2891, 0.0184, 1.0009], ["O", "2i", 0.3695, 0.23, 0.3455], ["O", "2i", 0.3854, 0.8415, 0.2346], ["O", "2i", 0.3844, 0.3, 0.0369], ["O", "2i", 0.4038, 0.5723, 0.2119]], "relaxed_in": "r²SCAN+U+rVV10 (U = 2.3 eV on Co)", "starting_structure": "a measured one from the Crystallography Open Database"}, "values": {"refractive_index_at_long_wavelengths": 1.69, "electronic_permittivity": 2.84, "refractive_index_at_589_nm": 1.73, "refractive_index_at_589_nm_by_polarisation": {"at 46° from a": 1.56, "at 36° from b": 1.8, "at 37° from c": 1.82}, "birefringence_at_long_wavelengths": 0.209, "birefringence_at_589_nm": 0.261, "abbe_number": 18, "onset_of_direct_absorption_at_1_per_μm_eV": 3.73, "onset_above_band_gap_eV": 0.06, "onset_of_direct_absorption_at_10_per_μm_eV": 3.74, "direct_absorption_at_589_nm_per_μm": 0, "efficiency_of_an_ideal_solar_cell_0.5_μm_thick_by_direct_absorption_percent": 0.5}, "ground_state": {"method": "r²SCAN+U+rVV10", "program": "dft", "energy_above_hull_meV_per_atom": 73, "magnetic_order": "ferromagnetic", "kind_of_order_is_decided_in_this_method": false}, "notes_on_the_results": {"notes": ["Every transition is moved up by 0.75 eV, which makes the least direct gap 3.73 eV, as in HSE06. The band gap in HSE06 is 3.67 eV, and without a phonon or the flip of a spin nothing is absorbed between the two.", "The transition across r²SCAN+U+rVV10's least direct gap, at the zone-boundary point k = (0, 0.5, 0), is weak: its Kane energy 2|p|²/m is 0.86 eV, as a mean over polarisations. The first transition at that point whose mean Kane energy is 1 eV or more lies 0.90 eV higher. But absorption is strong just above that gap, so the transition across the least direct gap doesn't describe the edge.", "Some polarisation reaches 1 per μm at 3.73 eV, but from 4.24 to 4.46 eV none does, and only at 4.91 eV do they all. The first polarisation lies at 34° from c and the last at 55° from b, 65° apart. In between, the strongest absorption falls back to 0.06 per μm, at 4.41 eV.", "Up to 11 eV, the mean ε₂, smoothed, has 5 peaks, of which the lowest in energy and the most prominent are 2.5 at 3.8 eV, 2.8 at 4.8 eV, 1.8 at 5.7 eV and 1.8 at 7.8 eV.", "A weaker band lies below the main absorption, and the onset at 1 per μm may be either's.", "The remaining notes are on the crystal's structure and ground state.", "The magnetic order is undecided, since the lowest states are too close to rank with confidence."]}, "run_times": {"this_property": ["HSE06 single point with band energies (65 atoms, 18 k-points, bands at 7 k-points, spin-polarised): 2.0 min on 32 vCPUs (AMD EPYC).", "r²SCAN+U+rVV10 single point with independent-particle optics, 2 runs (65 atoms, 72 k-points, spin-polarised): 5.2 min (1 k-point for the optics, 93 empty bands) and 63 min (149 empty bands) on 16 vCPUs (AMD EPYC).", "Together these used 19 vCPU-hours."]}}